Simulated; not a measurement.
{"formula": "VIrSi", "space_group": "Pnma", "property": "relaxed structure and formation energy", "method": {"name": "r²SCAN", "program": "dft", "known_error": "On magnetic metals in our tests, it missed measured formation enthalpies by 0.08 eV per atom and volumes by 2% on average. Its competing phases and elements may have used any of our builds. Put on one zero, their energies agreed within 0.13 meV per atom in nine of ten, but about one magnetic run in fifty ended in another state."}, "notes": ["A learned potential took the relaxation's first steps, and DFT finished it. No distortion of lower symmetry was looked for, except any that an order of spins or orbitals brings, so the crystal may be unstable against one.", "The values with spin–orbit coupling rest on a further run, with no atom moved and the spins started along c. All the others leave it out.", "The hull is built from a list of measured and predicted phases of these elements, in the same method. Most of those were relaxed by a learned potential and then loosely by DFT, which in a few left the potential's cell as it was.", "In our tests the cohesive energies of 22 transition metals missed by 0.4 eV per atom on average, and a compound carries its elements' errors in proportion.", "The formation energy is relative to bcc V, fcc Ir and diamond Si.", "Our list of phases has no other structure of this formula, so none was compared.", "r²SCAN can give a metal moments that are too large, or that the real one lacks, and can choose the wrong order.", "r²SCAN's large moments on V made several metals' volumes over 5% too large in our tests."], "caution": "Some of these results are doubtful; see the notes after them.", "structure": {"cell": {"a": 6.127, "b": 3.899, "c": 7.054}, "sites": [["V", "4c", 0.0242, 0.25, 0.177], ["Ir", "4c", 0.1592, 0.25, 0.5554], ["Si", "4c", 0.2732, 0.25, 0.8729]], "relaxed_in": "r²SCAN", "before_relaxation": {"source": "a calculated one from the Open Quantum Materials Database", "space_group": "Pnma", "cell": {"a": 6.177, "b": 3.766, "c": 7.152}, "sites": [["V", "4c", 0.0264, 0.25, 0.1739], ["Ir", "4c", 0.1503, 0.25, 0.5631], ["Si", "4c", 0.2604, 0.25, 0.8767]]}}, "values": {"formation_energy_eV_per_atom": -0.799, "energy_above_hull_meV_per_atom": 0, "cohesive_energy_eV_per_atom": 6.29, "band_gap_eV": 0.0, "states_at_fermi_level_per_eV_per_atom": 0.07, "unenhanced_sommerfeld_coefficient_mJ_per_K2_per_mol_of_atoms": 0.16, "density_g_per_cm3": 10.69, "volume_Å3_per_atom": 14.04, "magnetic_order": "antiferromagnetic", "kind_of_order_is_decided_in_this_method": true, "net_moment_μB_per_formula_unit": 0.0, "formation_energy_with_spin_orbit_eV_per_atom": -0.79, "band_gap_with_spin_orbit_eV": 0.0, "states_at_fermi_level_with_spin_orbit_per_eV_per_atom": 0.07, "dimensions_of_bonding": 3, "is_polar": false, "nearest_neighbours_Å": {"Ir–Si": 2.35, "V–Si": 2.63}, "neighbours": {"V": "5 Si (1 at 2.63 and 4 at 2.69 Å), 6 Ir at 2.77 to 2.94 Å and 4 V (2 at 3.18 and 2 at 3.23 Å)", "Ir": "4 Si (1 at 2.35, 2 at 2.37 and 1 at 2.42 Å), 6 V at 2.77 to 2.94 Å and 2 Ir at 2.87 Å [distorted cuboctahedron]", "Si": "4 Ir (1 at 2.35, 2 at 2.37 and 1 at 2.42 Å) and 5 V (1 at 2.63 and 4 at 2.69 Å)"}, "shortest_distances_of_other_pairs_Å": {"Si–Si": 3.52}, "lowest_mixture_of_other_formulas": [{"formula": "IrSi", "space_group": "Pnma", "share_of_atoms": 0.444, "formation_energy_eV_per_atom": -0.731, "structure_is_from": "the Materials Project"}, {"formula": "V5IrSi2", "space_group": "P-4m2", "share_of_atoms": 0.444, "formation_energy_eV_per_atom": -0.648, "structure_is_from": "our own calculations"}, {"formula": "VIr", "space_group": "Cmmm", "share_of_atoms": 0.111, "formation_energy_eV_per_atom": -0.605, "structure_is_from": "the Materials Project"}], "energy_above_that_mixture_meV_per_atom": -119}, "notes_on_the_results": {"notes": ["The states at the Fermi level are averaged over about 0.1 eV. Its bands overlap so little that this average may be what gives it most of them, so they and the Sommerfeld coefficient are only rough.", "The relaxed crystal is itself among the listed phases, one built by analogy with a form of MnIrSi.", "It has no gap, as the valence and conduction bands overlap, by at least 0.10 eV.", "With spin–orbit coupling it has no gap, as the valence and conduction bands overlap by at least 0.13 eV. Without it there is none, as they overlap by at least 0.10 eV. The two overlaps come from different k-points, so a change in them needn't all be the coupling's."]}, "run_times": {"relaxation_and_ground_state": ["The learned potential PET-OMat, first guess at the structure, which DFT may not use (12 atoms): 10 s on 4 vCPUs (AMD EPYC).", "r²SCAN single point, 2 runs (12 atoms): 8 s (280 k-points, light settings) and 13 s (60 k-points, spin-polarised) on 4 vCPUs (AMD EPYC).", "r²SCAN single point, 22 runs (spin-polarised): from 8 s (12 atoms, 300 k-points, light settings) to 40 s (24 atoms, 189 k-points, light settings) on 16 vCPUs (AMD EPYC), summing to 6.5 min.", "r²SCAN relaxation, 3 runs (spin-polarised, 6 steps): from 19 s (12 atoms, 224 k-points) to 86 s (24 atoms, 5×5×5 k-mesh) on 16 vCPUs (AMD EPYC), summing to 2.1 min.", "r²SCAN single point with band energies, 3 runs (12 atoms, 540 k-points, spin-polarised): from 20 s (bands at 34 k-points) to 35 s (bands at 25 k-points) on 16 vCPUs (AMD EPYC), summing to 86 s.", "r²SCAN single point with density of states (12 atoms, 108 k-points, 864-point k-mesh for the density of states, spin-polarised): 32 s on 16 vCPUs (AMD EPYC).", "r²SCAN+SOC single point with density of states (12 atoms, 108 k-points, 864-point k-mesh for the density of states): 39 s on 16 vCPUs (AMD EPYC).", "r²SCAN+SOC single point with band energies (12 atoms, 108 k-points, bands at 21 k-points): 18 s on 16 vCPUs (AMD EPYC).", "Together these used 3.1 vCPU-hours."]}}